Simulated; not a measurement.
{"material": "amorphous Si₉₀Ba₁₀ oxide", "family": "silicate glasses and oxynitrides", "design": {"base": "Si", "second": "Ba", "second_percent": 10, "third": null, "third_percent": 0, "fourth": null, "fourth_percent": 0, "nitrogen": 0}, "nominal_atomic_percent": {"Ba": 3.45, "O": 65.52, "Si": 31.03}, "method": "One cell of this glass, which learned potentials quenched from the melt and DFT then relaxed. One cell's values scatter about the glass's. Springs kept the hot anions from pairing. So fast a quench leaves more disorder than a real glass has, and the composition may really crystallise or unmix. VASP then calculated the cells in r²SCAN+rVV10 at one k-point, without spin. A cell counts as relaxed if no force is over 0.15 eV/Å. A learned potential proposes how the ions follow a strain or a field, and directions in which it slides are pinned. That can leave one cell's modulus a fifth too high. The moduli are Voigt's averages, an upper bound. Neighbours are counted within 1.32 times the cation's usual distance to its three nearest anions, and their means are over the cations. The mean bond length averages each kind of bond's median. The formation energy is from the elements' crystals and molecules, whose runs had their own cutoff and k-meshes, with no correction. The electrons' responses are plain r²SCAN's. The spectrum is of independent electrons on a finer mesh, with the empty bands raised by HSE06's shift. Tauc's line is fitted where α is 30,000 to 200,000 per cm, and no gap is given where it ends well below the cells' lowest transitions. The index is at 633 nm, from ε∞ in a finite field, with that spectrum's dispersion.", "check_against_measurements": {"summary": "Against measurements on dense films and bulk glasses of oxides and oxynitrides, this method's mean error, and its root-mean-square error in a change, were: density 1% low and 5% (45 cases); Young's modulus 18% low and 21% (29 cases); index 1% high and 3% (34 cases); dielectric constant κ 3% low and 37% (76 cases); Tauc gap 13% low and 23% (31 cases, and 1 with no value). Over amorphous materials of all sorts, they were 1% high and 2% for 50 bond lengths, and 1% high and 13% for 53 coordination numbers. No formation energy or thermal conductivity was compared.", "properties": {"density": {"bar": "met", "least_change_taken_as_resolved": "12%"}, "Young's modulus": {"bar": "missed, with an error in a change of 21% (23% among films), against a bar of 11% and 64% for predicting no change", "least_change_taken_as_resolved": "26%"}, "refractive index": {"bar": "missed, with an error in a change of 4.1% among films, against a bar of 3.5% and 19% for predicting no change", "least_change_taken_as_resolved": "7%"}, "dielectric constant κ": {"bar": "missed, with an error in a change of 37% (45% among films), against a bar of 15% and 90% for predicting no change", "least_change_taken_as_resolved": "57%"}, "Tauc gap": {"bar": "missed, with an error in a change of 23%, against a bar of 9% and 39% for predicting no change", "least_change_taken_as_resolved": "26%"}, "mean bond length": {"bar": "missed, with an error in a change of 2.7% among films, against a bar of 2% and 22% for predicting no change", "least_change_taken_as_resolved": "4%"}, "mean coordination number": {"bar": "missed, with an error in a change of 13% (15% among films), against a bar of 10% and 69% for predicting no change", "least_change_taken_as_resolved": "17%"}}}, "atoms_in_the_cell": {"Ba": 3, "O": 65, "Si": 31}, "density_g_per_cm3": 2.593, "youngs_modulus_gpa": 69.694, "mean_coordination": 4.147, "mean_bond_length_angstrom": 1.754, "formation_energy_ev_per_atom": -3.038, "static_dielectric_constant": 4.817, "refractive_index": 1.505, "tauc_gap_ev": 7.116, "bulk_modulus_gpa": 42.083, "shear_modulus_gpa": 28.47, "electronic_dielectric_constant": 2.239, "hse06_gap_between_levels_at_gamma_ev": 5.814, "failures": [], "structure_from_the_learned_potential": {"cubic_cell_side_angstrom": 11.426, "positions_angstrom": {"Ba": [[3.625, 7.957, 9.107], [5.889, 10.939, 7.223], [0.942, 10.351, 11.389]], "O": [[2.853, 0.002, 4.27], [3.783, 11.311, 11.356], [1.215, 11.055, 2.16], [6.551, 7.822, 3.79], [2.553, 1.005, 6.865], [9.425, 2.136, 7.175], [4.308, 8.206, 2.464], [10.418, 6.198, 6.675], [2.713, 8.4, 0.23], [6.269, 2.553, 3.01], [8.592, 4.39, 6.283], [5.777, 1.476, 0.645], [11.092, 5.806, 9.245], [1.461, 5.859, 4.692], [2.909, 3.282, 8.207], [7.909, 6.938, 6.981], [3.38, 6.046, 1.24], [10.405, 9.054, 6.244], [6.132, 5.489, 4.956], [5.38, 6.279, 7.37], [3.359, 9.909, 7.565], [4.906, 0.824, 9.072], [6.054, 8.551, 8.323], [6.156, 10.321, 0.435], [1.509, 5.666, 7.305], [7.465, 2.173, 5.385], [8.277, 5.847, 0.235], [4.669, 11.327, 2.381], [8.47, 10.592, 10.507], [0.78, 10.54, 7.488], [7.04, 5.582, 2.531], [11.062, 7.694, 4.054], [7.419, 3.498, 0.886], [4.882, 3.93, 1.147], [5.648, 6.312, 0.001], [0.265, 5.648, 2.426], [1.844, 7.639, 2.682], [10.228, 3.35, 9.426], [8.523, 10.167, 1.598], [10.162, 0.732, 9.305], [0.574, 7.932, 8.014], [3.666, 5.017, 5.887], [3.795, 4.839, 10.304], [9.576, 9.944, 3.937], [0.519, 1.155, 4.224], [9.823, 0.862, 2.667], [4.336, 7.379, 5.094], [7.51, 0.207, 3.58], [10.247, 9.592, 8.918], [5.294, 0.888, 4.752], [3.203, 2.275, 10.609], [10.832, 4.564, 0.236], [9.895, 2.727, 4.607], [7.53, 8.261, 11.344], [0.743, 9.996, 4.564], [8.248, 10.991, 7.817], [1.669, 3.426, 5.914], [1.327, 4.018, 10.13], [8.619, 6.344, 4.591], [4.955, 9.801, 4.489], [9.347, 4.548, 2.33], [7.193, 6.423, 9.372], [2.288, 0.146, 9.333], [0.505, 2.169, 7.909], [11.378, 2.992, 2.401]], "Si": [[6.686, 1.49, 4.15], [2.835, 3.607, 9.796], [8.869, 11.0, 2.942], [6.048, 2.844, 1.426], [8.038, 4.863, 1.481], [0.8, 6.723, 3.488], [4.997, 8.293, 3.916], [6.672, 7.138, 8.007], [7.151, 6.752, 10.942], [3.046, 7.622, 1.577], [8.869, 2.858, 5.854], [4.386, 11.219, 3.947], [8.899, 5.97, 6.156], [4.894, 6.038, 5.838], [3.662, 0.824, 10.0], [7.127, 6.314, 3.958], [5.101, 0.019, 0.851], [0.133, 6.377, 7.805], [7.676, 9.836, 0.244], [2.057, 5.0, 5.909], [11.209, 4.43, 10.114], [10.871, 4.418, 1.836], [9.164, 10.85, 9.055], [1.335, 11.255, 3.713], [4.449, 5.256, 0.335], [10.796, 9.176, 4.673], [1.917, 2.453, 7.197], [10.759, 1.935, 3.477], [11.188, 9.31, 7.632], [10.417, 2.073, 8.443], [2.3, 11.062, 7.741]]}}, "structure_relaxed_by_dft": {"cubic_cell_side_angstrom": 11.415, "positions_angstrom": {"Ba": [[3.62, 7.935, 9.094], [5.883, 10.912, 7.202], [0.936, 10.319, 11.363]], "O": [[2.84, 11.412, 4.262], [3.748, 11.304, 11.367], [1.191, 11.031, 2.156], [6.553, 7.824, 3.79], [2.554, 0.994, 6.85], [9.438, 2.14, 7.161], [4.309, 8.207, 2.458], [10.417, 6.192, 6.67], [2.711, 8.403, 0.221], [6.27, 2.555, 3.009], [8.581, 4.395, 6.281], [5.761, 1.474, 0.647], [11.085, 5.82, 9.25], [1.467, 5.865, 4.702], [2.928, 3.276, 8.181], [7.907, 6.953, 6.963], [3.377, 6.05, 1.226], [10.374, 9.041, 6.241], [6.136, 5.483, 4.947], [5.387, 6.282, 7.361], [3.347, 9.884, 7.55], [4.895, 0.766, 9.073], [6.054, 8.551, 8.333], [6.129, 10.31, 0.415], [1.513, 5.662, 7.311], [7.456, 2.174, 5.391], [8.287, 5.843, 0.233], [4.673, 11.307, 2.389], [8.448, 10.591, 10.492], [0.765, 10.538, 7.475], [7.039, 5.58, 2.52], [11.046, 7.685, 4.047], [7.417, 3.491, 0.879], [4.883, 3.937, 1.149], [5.653, 6.312, 11.41], [0.272, 5.633, 2.442], [1.846, 7.636, 2.679], [10.225, 3.352, 9.42], [8.486, 10.17, 1.599], [10.156, 0.73, 9.294], [0.574, 7.937, 8.006], [3.668, 5.004, 5.895], [3.809, 4.833, 10.282], [9.551, 9.928, 3.931], [0.505, 1.14, 4.235], [9.792, 0.865, 2.679], [4.336, 7.366, 5.084], [7.479, 0.201, 3.595], [10.227, 9.579, 8.914], [5.27, 0.901, 4.758], [3.2, 2.267, 10.584], [10.845, 4.562, 0.241], [9.883, 2.741, 4.6], [7.532, 8.256, 11.338], [0.734, 9.977, 4.569], [8.242, 10.988, 7.796], [1.655, 3.422, 5.905], [1.339, 4.029, 10.095], [8.622, 6.344, 4.58], [4.944, 9.795, 4.499], [9.347, 4.532, 2.327], [7.209, 6.418, 9.357], [2.274, 0.131, 9.321], [0.524, 2.164, 7.924], [11.375, 2.971, 2.396]], "Si": [[6.668, 1.496, 4.159], [2.846, 3.604, 9.77], [8.837, 10.99, 2.948], [6.045, 2.843, 1.424], [8.041, 4.856, 1.476], [0.806, 6.719, 3.491], [4.996, 8.29, 3.913], [6.676, 7.139, 8.0], [7.16, 6.748, 10.928], [3.046, 7.625, 1.573], [8.86, 2.863, 5.851], [4.373, 11.211, 3.951], [8.896, 5.972, 6.147], [4.896, 6.025, 5.832], [3.645, 0.804, 9.994], [7.128, 6.312, 3.948], [5.082, 0.019, 0.853], [0.137, 6.378, 7.803], [7.654, 9.834, 0.238], [2.059, 4.994, 5.91], [11.207, 4.433, 10.104], [10.875, 4.404, 1.84], [9.15, 10.846, 9.044], [1.322, 11.232, 3.711], [4.451, 5.259, 0.327], [10.773, 9.162, 4.67], [1.923, 2.444, 7.183], [10.745, 1.93, 3.481], [11.164, 9.308, 7.622], [10.416, 2.073, 8.437], [2.291, 11.043, 7.726]]}}, "run_times": ["melt and quench on the learned potential PET-MAD-S 1.6 (with VASP's single points, to correct its pressure), 6 runs (99 to 101 atoms): 3,433 to 7,844 s each on 4 vCPUs (AMD EPYC, Intel Xeon).", "r²SCAN+rVV10 relaxation in VASP, 6 runs (99 to 101 atoms): 380 to 990 s each on 16 vCPUs (AMD EPYC).", "r²SCAN response to a field in VASP, 4 runs (99 to 101 atoms): 1,263 to 1,855 s each on 16 vCPUs (AMD EPYC).", "r²SCAN+rVV10 force constants in VASP, 4 runs (99 to 101 atoms): 427 to 1,060 s each on 16 vCPUs (AMD EPYC).", "r²SCAN+rVV10 elastic constants in VASP, 6 runs (99 to 101 atoms): 826 to 1,440 s each on 16 vCPUs (AMD EPYC, Intel Xeon).", "HSE06 levels in VASP, 4 runs (99 to 101 atoms): 199 to 246 s each on 16 vCPUs (AMD EPYC).", "r²SCAN optical spectrum in VASP, 4 runs (99 to 101 atoms): 465 to 802 s each on 16 vCPUs (AMD EPYC).", "r²SCAN response to a field in VASP (again, by damped steps, as the Born charges had missed their sum rule) (101 atoms): 4,100 s on 16 vCPUs (AMD EPYC)."]}